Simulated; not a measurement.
{"formula": "LaMgNiAl", "space_group": "Cmc2_1", "property": "relaxed structure and formation energy", "method": {"name": "r²SCAN", "program": "dft", "known_error": "On alloys and other crystals with few anions or none in our tests, it missed measured formation enthalpies by 0.05 eV per atom and volumes by 1.5% on average. Its competing phases and elements may have used any of our builds. Put on one zero, their energies agreed within 0.13 meV per atom in nine of ten, but about one magnetic run in fifty ended in another state."}, "notes": ["A learned potential took the relaxation's first steps, and DFT finished it. No distortion of lower symmetry was looked for, except any that an order of spins or orbitals brings, so the crystal may be unstable against one.", "The hull is built from a list of measured and predicted phases of these elements, in the same method. Most of those were relaxed by a learned potential and then loosely by DFT, which in a few left the potential's cell as it was.", "In our tests the cohesive energies of 22 transition metals missed by 0.4 eV per atom on average, and a compound carries its elements' errors in proportion.", "The states at the Fermi level are averaged over about 0.1 eV.", "Our list of phases has no other structure of this formula, so none was compared."], "values": {"formation_energy_eV_per_atom": -0.403, "energy_above_hull_meV_per_atom": 27, "cohesive_energy_eV_per_atom": 3.87, "band_gap_eV": 0.0, "states_at_fermi_level_per_eV_per_atom": 0.36, "unenhanced_sommerfeld_coefficient_mJ_per_K2_per_mol_of_atoms": 0.85, "density_g_per_cm3": 5.07, "volume_Å3_per_atom": 20.36, "magnetic_order": "none", "dimensions_of_bonding": 3, "is_polar": true, "nearest_neighbours_Å": {"La–Ni": 2.6, "Mg–Ni": 2.6, "Ni–Al": 2.61}, "neighbours": {"La": "3 Ni (1 at 2.60 and 2 at 3.20 Å), 5 Mg (1 at 3.17, 2 at 3.34 and 2 at 3.39 Å), 5 Al (1 at 3.19, 2 at 3.31 and 2 at 3.42 Å) and 2 La at 3.89 Å", "Mg": "3 Ni (1 at 2.60 and 2 at 2.71 Å), 4 Al (2 at 2.93, 1 at 2.94 and 1 at 3.27 Å) and 5 La (1 at 3.17, 2 at 3.34 and 2 at 3.39 Å)", "Ni": "3 La (1 at 2.60 and 2 at 3.20 Å), 3 Mg (1 at 2.60 and 2 at 2.71 Å) and 3 Al (1 at 2.61 and 2 at 2.69 Å)", "Al": "3 Ni (1 at 2.61 and 2 at 2.69 Å), 4 Mg (2 at 2.93, 1 at 2.94 and 1 at 3.27 Å) and 3 La (1 at 3.19 and 2 at 3.31 Å)"}, "lowest_mixture_of_other_formulas": [{"formula": "LaMg3", "space_group": "Fm-3m", "share_of_atoms": 0.333, "formation_energy_eV_per_atom": -0.152, "structure_is_from": "the Materials Project"}, {"formula": "LaNiAl", "space_group": "C2/m", "share_of_atoms": 0.25, "formation_energy_eV_per_atom": -0.532, "structure_is_from": "OQMD"}, {"formula": "LaNi2Al3", "space_group": "Cmcm", "share_of_atoms": 0.25, "formation_energy_eV_per_atom": -0.654, "structure_is_from": "the Materials Project"}, {"formula": "LaNi2Al", "space_group": "R-3m", "share_of_atoms": 0.167, "formation_energy_eV_per_atom": -0.5, "structure_is_from": "Alexandria"}], "energy_above_that_mixture_meV_per_atom": 27}, "structure": {"cell": {"a": 4.409, "b": 9.835, "c": 7.514}, "sites": [["La", "4a", 0, 0.0521, 0], ["Mg", "4a", 0, 0.3413, 0.1872], ["Ni", "4a", 0, 0.212, 0.4896], ["Al", "4a", 0, 0.3369, 0.7957]], "relaxed_in": "r²SCAN", "before_relaxation": {"source": "a calculated one from the Open Quantum Materials Database", "space_group": "Cmc2_1", "cell": {"a": 4.341, "b": 9.877, "c": 7.617}, "sites": [["La", "4a", 0, 0.0545, 0], ["Mg", "4a", 0, 0.3441, 0.1881], ["Ni", "4a", 0, 0.2187, 0.492], ["Al", "4a", 0, 0.3393, 0.7979]]}}, "notes_on_the_results": {"notes": ["The formation energy is relative to double hcp La, hcp Mg, ferromagnetic fcc Ni and fcc Al.", "No lower state came from starting with parallel spins."]}, "run_times": {"relaxation_and_ground_state": ["The learned potential PET-OMat, first guess at the structure, which DFT may not use (8 atoms): 10 s on 4 vCPUs (AMD EPYC).", "r²SCAN single point, 5 runs (8 atoms): from 10 s (240 k-points, light settings) to 29 s (600 k-points) on 4 vCPUs (AMD EPYC), summing to 1.7 min.", "r²SCAN relaxation (8 atoms, 240 k-points, 6 steps): 14 s on 16 vCPUs (AMD EPYC).", "r²SCAN single point with band energies (8 atoms, 288 k-points, bands at 244 k-points): 18 s on 16 vCPUs (AMD EPYC).", "Together these used 16 vCPU-minutes."]}}